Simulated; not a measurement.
{"formula": "Fe2CoSi", "space_group": "F-43m", "property": "relaxed structure and ground state", "method": {"name": "rev-vdW-DF2", "program": "VASP 6.6.1", "in_general": "The crystal is relaxed with density functional theory in VASP, a plane-wave PAW code, using rev-vdW-DF2, a nonlocal van der Waals functional, with spin. DFT starts from a learned potential's guess (PET-MAD or PET-OMat) where that lies near the starting structure, and from the starting structure too where the guess goes far. A few collinear magnetic orders are tried wherever a moment survives, and the relaxation keeps the starting symmetry unless such an order lowers it. All this is at 0 K, for perfectly ordered crystals, without zero-point energy, spin–orbit coupling or a Hubbard U. VASP gives the energies, forces and stresses, and our own optimiser moves the atoms and the cell, with the stress corrected for the finite cutoff.", "caveats": ["This functional's exchange is a GGA's, which makes a magnetic insulator's gap far too narrow, or closes it. In our test rev-vdW-DF2 gave NiCl₂ 1.0 eV, where HSE06 gave 4.2."]}, "notes": ["This functional's exchange is a GGA's, which makes a magnetic insulator's gap far too narrow, or closes it. In our test rev-vdW-DF2 gave NiCl₂ 1.0 eV, where HSE06 gave 4.2."], "values": {"volume_Å3_per_atom": 10.82, "density_g_per_cm3": 7.63, "formation_energy_eV_per_atom": -0.354, "band_gap_eV": 0.0, "magnetic_order": "ferromagnetic", "net_spin_moment_μB_per_formula_unit": 4.91, "largest_atomic_spin_moment_μB": 2.62}, "structure": {"cell": {"a": 5.573}, "sites": [["Fe", "4a", 0, 0, 0], ["Fe", "4c", 0.25, 0.25, 0.25], ["Co", "4b", 0.5, 0.5, 0.5], ["Si", "4d", 0.75, 0.75, 0.75]], "relaxed_in": "rev-vdW-DF2", "starting_structure": "a calculated one from the Materials Project", "before_relaxation": {"space_group": "F-43m", "cell": {"a": 5.559}, "sites": [["Fe", "4a", 0, 0, 0], ["Fe", "4c", 0.25, 0.25, 0.25], ["Co", "4b", 0.5, 0.5, 0.5], ["Si", "4d", 0.75, 0.75, 0.75]]}}, "notes_on_the_results": {"notes": ["Relaxed Fe₂CoSi: space group F-43m, 4 atoms in the primitive cell, 10.82 Å³ per atom, 7.63 g/cm³", "Neighbours: Fe1 has 4 Fe at 2.41 Å, 4 Si at 2.41 Å and 6 Co at 2.79 Å. Fe2 has 4 Fe at 2.41 Å, 4 Co at 2.41 Å and 6 Si at 2.79 Å. Co has 10 Fe (4 at 2.41 and 6 at 2.79 Å) and 4 Si at 2.41 Å. Si has 10 Fe (4 at 2.41 and 6 at 2.79 Å) and 4 Co at 2.41 Å. The shortest Co–Co distance is 3.94 Å and Si–Si 3.94 Å.", "Formation energy: −0.354 eV per atom, from ferromagnetic bcc Fe (space group Im-3m), ferromagnetic hcp Co (space group P6_3/mmc) and Si (space group Fd-3m).", "Magnetism: ferromagnetic, with a net moment of 4.91 μB per formula unit (μ₀M = 1.323 T). The moments within atomic spheres, whose radii are about 0.4 of each atom's shortest bond and so grow with it, are Fe1 1.36, Fe2 2.62, Co 1.04, Si −0.04 μB.", "This is the lowest state found from 17 collinear starts. On the structure relaxed from parallel spins, rougher runs with fewer k-points give the states these energies in meV per Fe or Co atom, by the share of pairs that are opposed: parallel, 0; 1/4 of Fe1–Fe2 at 2.41 Å and 1/3 of Co–Fe1 at 2.79 Å (0.8 μB on Co), +101; 1/4 of Fe1–Fe2 at 2.41 Å and half of Co–Fe1 at 2.79 Å (0.6 μB on Co), +119. With each relaxed and with the full k-points, the best other state of short period lies 118 meV per Fe or Co atom higher. An order that turns over less often, as with two layers up and two down, or unevenly, as with one spin in four, lies closer to parallel spins, at +101 meV per Fe or Co atom in the rougher runs, but isn't counted as the best other state. The list leaves out further states, from +143 up.", "Band gap (rev-vdW-DF2): none, so it is a metal. The density of states at the Fermi level, averaged over about 0.1 eV, is 0.37 per eV per atom. Its spin polarisation is 65%, in favour of the majority spin."]}, "run_times": {"this_calculation": ["The learned potential PET-OMat, first guess at the structure, which DFT may not use (4 atoms): 11 s on 4 vCPUs (AMD EPYC).", "VASP, rev-vdW-DF2 single point, 19 runs: from 18 s (4 atoms, 5×5×5 k-mesh, spin-polarised, light settings) to 14 min (4 atoms, 8×8×8 k-mesh, spin-polarised, light settings) on 16 vCPUs, summing to 70 min.", "VASP, rev-vdW-DF2 single point (16 atoms, 128 k-points, spin-polarised, light settings): 4.0 min on 32 vCPUs (AMD EPYC).", "The learned potential PET-OMat, finite-difference Hessian to precondition DFT's relaxation, 4 runs: from 9 s (8 atoms) to 12 s (4 atoms) on 4 vCPUs, summing to 42 s.", "VASP, rev-vdW-DF2 relaxation, 4 runs (spin-polarised): from 2.7 min (4 atoms, 432 k-points, 3 steps) to 7.7 min (8 atoms, 256 k-points, 4 steps) on 16 vCPUs, summing to 22 min.", "VASP, rev-vdW-DF2 single point with band energies (4 atoms, 14×14×14 k-mesh, bands at 96 k-points, spin-polarised): 1.7 min on 16 vCPUs (Intel Xeon).", "Together these used 27 vCPU-hours."]}}